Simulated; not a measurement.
{"fragment": "Hf(HN(CH3)2)(N(CH3)2)(NH2)Cp", "formula": "HfC9H20N3", "abbreviations": {"Cp": "cyclopentadienyl, C5H5"}, "face": "HfN(100)", "about": "Part of a network of reactions for the thermal atomic layer deposition of HfN on itself. The slab was cut from the crystal at rev-vdW-DF2's lattice (a = 4.529 Å), and is 6.9 Å thick, with its lowest 50% of atoms held and Hf and N outermost. In rev-vdW-DF2 it had the lowest surface energy of 6 endings with the film's own formula, of 6 low-index faces that aren't polar, each in its smallest cell. In rev-vdW-DF2's tests of this slab with Cl, CO and an adatom, a finer k-mesh than the energies' moved an energy of adsorption by up to 0.02 eV (1.1%), a wider cell (where the site was the same) by 0.01 eV (0.6%), and more held layers by 0.07 eV (3.0%), where the percentages are of those energies' mean size. Its low work function can bring the program's warning of density in the vacuum, but 7.5 Å more vacuum moved the energies of NH₃, NH₂ and Br by at most 0.001 eV (0.1% of their binding). Vibrations are taken on a rigid slab, so by the reduced mass the stretch of a bond to one of its N, other than H's, can be a quarter or more too low.", "method": "Plane-wave PAW DFT. rev-vdW-DF2 made the structures and vibrations, from starts that learned potentials proposed, and r²SCAN+rVV10, optB88-vdW and RPBE are single points on those structures. optB88-vdW is close kin to rev-vdW-DF2, so their agreement shows little, and RPBE has no dispersion, so it binds large fragments too weakly. A star marks what is adsorbed. Each fragment is alone in its cell on a clean face, where a film that grows is crowded and rough. Energies are electronic, with no zero-point energy unless they say so. The slab is Hf60N60, with its lowest 60 atoms held, in a cell of 1.54 nm² by 27.5 Å, with a dipole correction. Its k-mesh is 2×2 shifted for structures and 3×3 shifted for energies, which are extrapolated from a Gaussian smearing of 0.2 eV. Each energy had a search for lower electronic states. rev-vdW-DF2's also tested for a magnet, and the other methods have spin only where it found one. Free molecules and solids were relaxed in rev-vdW-DF2 too, in cells and meshes of their own, and each method has one cutoff for them and the slab. Atoms count as bonded within 1.22 times the sum of their covalent radii plus 0.1 Å, and hollows of different stacking aren't told apart. Wavenumbers are with the slab held still, so by the reduced mass the stretch of a bond to one of its atoms is too low, by up to about half where that atom is much the lighter.", "search": "The learned potential PET-MAD relaxed 112 starts, which were made by docking it at random sites. It then tried 96 changes to the lowest. Another learned potential relaxed 144 more starts. DFT relaxed 5 of the proposed structures. Its state came from none of those searches' starts, but from a second search or a saddle's descent.", "known_errors": ["Against 9 binding energies of H, O and small molecules on Ru, Rh and Ir, derived from measurements, the mean absolute error was 0.33 eV (29% of the mean size) in rev-vdW-DF2, 0.49 (43%) in r²SCAN+rVV10, 0.33 (29%) in optB88-vdW and 0.29 (25%) in RPBE. In rev-vdW-DF2, all of them were too strong. RPBE's error is mostly that of NH₃ and two alkanes, which it binds too weakly or not at all. In rev-vdW-DF2, 7 differences between them of over 0.2 eV (0.61 on average) were 25% off, and 100% had the right sign. So rev-vdW-DF2 missed our pass mark (0.2 eV and 25%, with differences under 50% off and 85% right in sign). Trends between faces are barely tested. No measured case had a halogen, a precursor or a large ligand, or was on Mo or a compound.", "In all 26 whole reactions that were checked against tabulated enthalpies (of metal halides, carbonyls and RuO₄), all four methods put the way from the gaseous precursor to the film too far uphill, by a mean 1.6 to 1.9 eV a molecule (47% to 57% of the mean size). Their spread doesn't show this error, and how it's shared among the steps is unknown.", "A random 75 early fragments were searched again, about three times as hard and from another seed. In rev-vdW-DF2 that found a state over 0.1 eV lower (3% of a mean formation energy) in 6 of them, by at most 0.8 eV. The larger ones among them had had about 50 to 65 starts on PET-MAD, where later ones have 112."], "first_starts_that_became_something_else_on_PET-MAD": {"Hf(N(CH3)2)(NH2)(Cp)* + HN(CH3)2*": 14, "HfH(cyclo[CCHCHCHCH])(HN(CH3)2)(N(CH3)2)(NH2)*": 1}, "formation_energy_eV": {"reaction": "Hf(solid) + 9 CH4(g) + 3 NH3(g) → Hf(HN(CH3)2)(N(CH3)2)(NH2)(Cp)* + 12.5 H2(g)", "rev-vdW-DF2": 4.49, "r²SCAN+rVV10": 4.64, "optB88-vdW": 3.99, "RPBE": 9.19, "range": "5.20 eV, 93% of their mean size (0.65 eV without RPBE)", "signs": "agree"}, "in_rev-vdW-DF2": {"bonded": "Hf to 4 Hf and 1 N; N to 1 Hf (×2); C to 1 Hf (×2); C to 2 Hf (×3)", "bonds_to_the_slab_Å": {"Hf1–N(s)": [2.12], "Hf1–Hf(s)": [3.06, 3.15, 3.15, 3.2], "N16–Hf(s)": [2.37], "C21–Hf(s)": [2.46], "C23–Hf(s)": [2.48], "C25–Hf(s)": [2.38, 2.62], "C27–Hf(s)": [2.49, 2.5], "C29–Hf(s)": [2.38, 2.64], "N31–Hf(s)": [2.29]}, "own_bonds_Å": {"Hf1–N6": 2.56, "C2–N6": 1.48, "N6–C8": 1.48, "Hf1–N16": 2.24, "C12–N16": 1.46, "N16–C17": 1.46, "Hf1–C21": 2.29, "Hf1–C23": 2.33, "C21–C23": 1.58, "C23–C25": 1.53, "C25–C27": 1.5, "C21–C29": 1.52, "C27–C29": 1.5, "Hf1–N31": 2.2}, "bader_charge_e": -1.62, "bader_charges_e": {"Hf1": 2.02, "C2": 0.3, "N6": -1.0, "C8": 0.31, "C12": 0.3, "N16": -1.21, "C17": 0.31, "C21": -0.54, "C23": -0.52, "C25": -0.35, "C27": -0.36, "C29": -0.34, "N31": -1.32}, "work_function_eV": {"clean": 2.87, "with_it": 2.05}, "d_band_centre_of_the_bonded_atoms_when_clean_eV": 1.44, "largest_move_of_a_slab_atom_Å": 0.3, "wavenumbers_cm-1": "49 63 74 80 84 105 126 141 159 167 177 185 198 210 216 235 247 268 275 295 301 306 342 344 373 378 389 395 430 446 471 496 517 573 637 676 704 720 749 753 805 863 872 889 898 900 931 961 994 1005 1023 1025 1049 1060 1098 1102 1106 1114 1163 1182 1198 1199 1223 1233 1246 1368 1387 1392 1403 1408 1415 1417 1436 1444 1450 1454 1458 1462 1476 2773 2783 2810 2840 2849 2882 2908 2912 2914 2920 2938 2983 2989 2994 2995 3039 3052 3296 3330 3371", "poses_and_their_eV_above_it_on_the_structures_mesh": [["Hf to 4 Hf and 1 N; N to 1 Hf (×2); C to 1 Hf (×2); C to 2 Hf (×3)", 0.0], ["Hf to 4 Hf and 1 N; N to 1 Hf (×2); C to 1 Hf (×2)", 0.48], ["Hf to 4 Hf and 1 N; N to 1 Hf (×2); C to 1 Hf; H to 1 Hf", 0.57], ["Hf to 4 Hf and 1 N; N to 1 Hf (×2); C to 1 Hf", 0.63]], "structure_Å": "Hf1 0.00 0.00 2.12; C2 -0.64 -0.84 5.47; H3 -0.05 -1.77 5.39; H4 -0.72 -0.56 6.53; H5 -1.65 -1.03 5.08; N6 0.02 0.21 4.67; H7 -0.56 1.05 4.73; C8 1.33 0.55 5.28; H9 2.01 -0.30 5.16; H10 1.76 1.42 4.78; H11 1.23 0.76 6.36; C12 -1.94 2.40 2.91; H13 -1.91 2.39 4.03; H14 -2.87 2.97 2.65; H15 -1.08 2.98 2.54; N16 -1.96 1.05 2.35; C17 -3.12 0.34 2.89; H18 -3.13 -0.71 2.56; H19 -3.12 0.36 4.01; H20 -4.08 0.82 2.58; C21 -0.18 -2.27 2.39; H22 -0.72 -2.09 3.34; C23 1.35 -1.88 2.44; H24 1.70 -1.55 3.44; C25 2.10 -3.15 2.05; H26 3.03 -3.30 2.63; C27 1.14 -4.31 2.01; H28 1.36 -5.17 2.66; C29 -0.25 -3.74 2.04; H30 -1.00 -4.30 2.61; N31 1.42 1.68 2.23; H32 2.40 1.49 2.46; H33 1.16 2.55 2.72; Hf(s) -1.89 1.09 -0.02; Hf(s) 1.27 1.90 -0.04; Hf(s) -1.08 -2.16 0.10; Hf(s) 2.09 -1.37 0.13; N(s) 0.10 -0.11 0.00; Hf(s) 2.71 -4.33 0.07; Hf(s) -0.23 -5.08 0.06"}, "doubts": ["Some of these results are doubtful; see the notes after them."], "notes_on_the_results": {"doubts": ["In DFT 1 of its 5 starts didn't stay whole, and the lowest of those became Hf(N(CH3)2)(NH2)(Cp)* + HN(CH3)2*, so this minimum may be a high and short-lived one, whose energy is no guide to how strongly the face binds it."]}, "run_times": ["a search for a fragment's poses with the learned potential PET-MAD (153 atoms): 1,187 s on 16 vCPUs (AMD EPYC).", "relaxations with a learned potential, and not DFT (153 atoms): 80 s on one shared H100.", "rev-vdW-DF2 relaxation of a slab, 6 runs (120 to 153 atoms): 125 to 2,769 s each on 16 vCPUs (AMD EPYC, Intel Xeon).", "a run of the DFT code that needed more memory, 2 runs (120 to 153 atoms): 272 to 345 s each on 16 vCPUs (AMD EPYC, Intel Xeon).", "rev-vdW-DF2 single point on a slab, with a search for lower electronic states, 2 runs (120 to 153 atoms): 738 to 1,102 s each on 32 vCPUs (AMD EPYC, Intel Xeon).", "r²SCAN+rVV10 single point on a slab, with a search for lower electronic states, 2 runs (120 to 153 atoms): 544 to 994 s each on 16 vCPUs (AMD EPYC, Intel Xeon).", "optB88-vdW single point on a slab, with a search for lower electronic states, 2 runs (120 to 153 atoms): 244 to 323 s each on 16 vCPUs (AMD EPYC, Intel Xeon).", "RPBE single point on a slab, with a search for lower electronic states, 2 runs (120 to 153 atoms): 162 to 226 s each on 16 vCPUs (AMD EPYC, Intel Xeon).", "rev-vdW-DF2 single point on a slab, with a search for lower electronic states (120 atoms): 122 s on 16 vCPUs (AMD EPYC).", "rev-vdW-DF2 force constants of an adsorbate by finite differences in the DFT code, 6 runs (153 atoms): 1,267 to 3,208 s each on 16 vCPUs (AMD EPYC, Intel Xeon)."]}